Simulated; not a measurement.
{"material": "amorphous SiO₂/largely crystalline HfO₂ with an oxide layer of 75% Po and 25% Lu", "family": "dipole layers between amorphous silica and largely crystalline hafnia", "design": {"dopant": "Lu", "codopant": "Po", "share": 75}, "added_cations_1e14_per_cm2": {"Lu": 1.81, "Po": 5.44}, "method": "Learned potentials made this structure. NEP89 quenched the two films, and PET-MAD relaxed them, and then, with every mass set to 25 u, melted the middle of the stack at 5000 K, held it at 3200 K for 4.5 ps, cooled it to 1400 K in 9 ps and then to 100 K, and relaxed it. r²SCAN at 500 eV (PAW, Γ point, dipole correction) then relaxed it for up to 12 steps, towards 0.12 eV/Å. Atoms tagged 0 stayed where the potentials put them, and those tagged 2 moved as one body. The undoped stacks' and crystalline oxides' values were calculated beforehand in the DFT code, with the same PAW files. A threshold shift is the vacuum step of a blank, which is the same stack with a layer of HfO₂, less this stack's.", "check_against_measurements": "This method missed its check: for six elements, differences between mean shifts were 0.32 V off, where 0.25 was allowed and predicting no change gives 0.44. That supports a large change's direction, and not its size. The other quantities are unchecked. No measured shift was compared for Lu. No measured shift was compared for Po.", "limits": "There is no silicon channel, gate metal or fixed charge, and the layer was put at the interface by hand. The potentials have no explicit long-range electrostatics. PET-MAD's energies favour large dipoles more than r²SCAN's do, so it probably exaggerates differences between layers. The slab's free faces can set its gap. The melt's height is fixed by an assumed volume for each oxide, which the added thickness mostly repeats.", "note": "This is one small glass. Its step scatters from glass to glass by 0.6 to 1.2 V, depending on the layer, so only the mean of many is a prediction. A state's shares are as the DFT code divides it among the atoms, and another division would give other shares.", "zero_of_the_shifts": "The blank only adds HfO₂ to HfO₂, which should shift nothing, yet its vacuum step lies 0.26 ± 0.05 V from that of the stack with no layer, for an unknown cause. So the zero of these shifts is unsure by about that much, and those from the blank were mostly more negative than the measured ones.", "threshold_shift_of_all_cells_V": {"mean": -0.796, "standard_error": 0.071, "cells": 125, "mean_from_the_stack_with_no_layer": -0.527}, "r2SCAN": {"vacuum_step_hafnia_less_silica_eV": -2.464, "slab_gap_eV": 2.581, "highest_filled_state_shares": {"Si": 0.02, "O": 0.83, "Hf": 0.02, "Po": 0.11, "Lu": 0.01}, "lowest_empty_state_shares": {"Si": 0.0, "O": 0.45, "Hf": 0.11, "Po": 0.43, "Lu": 0.0}, "threshold_shift_V": 0.531, "largest_force_left_eV_per_angstrom": 0.308, "dopants": {"Lu": {"effective_coordination_number": 4.61, "oxygen_bond_angstrom": 2.161, "share_of_its_oxygens_on_Si": 0.55, "share_of_its_oxygens_on_Hf": 0.18}, "Po": {"effective_coordination_number": 4.09, "oxygen_bond_angstrom": 2.122, "share_of_its_oxygens_on_Si": 0.52, "share_of_its_oxygens_on_Hf": 0.39}}, "Si_O_Si_bridges": 37, "oxygens_on_one_Si": 22, "O_O_bonds": 0}, "structure_from_the_learned_potentials": {"cell_angstrom": [10.5, 10.5, 30.0], "elements": "Si O O O O Si Si O O O Si O Si O O Si Si O Si Si O O O O O O O Si O O Si O O O O O O O Si O Si Si O O Si O Si O O O O Si O O O O Si O O O Si O O Si O O Si O O Si Si Si O Hf Hf O O O O O O O O Hf O Hf O O O O O Hf O Hf O Hf O O O O O Hf Hf O O Hf Hf O O O O O Hf Hf O O O O Hf Hf O O O O Hf Hf O O O O Hf Hf O O Hf Hf O Hf Hf O O O Hf O Po Po Lu O O O O O Po O Po O O Lu O O O Po O O O O Po", "tags": "00000101101101110010101010110010110000110110010101101101111000011010010022122212111111222121212112212111221211122211112212211211122222211221221111111111111111111111111", "positions_angstrom": [[2.89, 8.423, 6.032], [7.888, 6.806, 6.38], [8.286, 2.009, 7.359], [9.665, 8.575, 5.884], [4.387, 8.602, 5.457], [6.676, 8.485, 15.92], [6.776, 9.222, 8.914], [4.226, 3.435, 10.047], [0.228, 4.886, 10.467], [8.072, 8.752, 8.05], [6.953, 3.197, 17.47], [8.397, 4.52, 11.224], [1.938, 3.24, 7.099], [7.075, 10.339, 10.024], [4.256, 7.663, 11.466], [9.226, 5.511, 10.19], [1.843, 8.073, 8.573], [3.144, 2.26, 6.62], [6.067, 5.435, 15.422], [1.388, 6.0, 6.574], [6.33, 2.172, 10.787], [4.971, 0.527, 5.867], [9.785, 1.92, 11.323], [1.742, 9.541, 5.675], [9.181, 7.028, 10.733], [8.966, 5.626, 8.569], [3.16, 4.205, 18.294], [7.64, 0.281, 14.18], [0.643, 9.047, 8.032], [0.4, 2.81, 6.795], [10.445, 0.769, 10.394], [2.182, 4.626, 6.336], [4.738, 0.154, 11.314], [2.057, 3.314, 11.365], [7.006, 9.18, 5.622], [5.868, 2.868, 6.311], [1.496, 6.551, 8.106], [10.315, 5.756, 6.276], [2.834, 7.014, 11.091], [6.24, 7.888, 9.651], [8.16, 8.385, 6.456], [6.252, 0.563, 11.266], [1.551, 0.588, 10.707], [10.125, 0.452, 6.404], [8.85, 5.644, 6.945], [10.278, 9.599, 16.274], [0.329, 9.528, 6.494], [2.061, 8.094, 10.144], [4.987, 1.571, 8.371], [0.509, 1.519, 17.087], [2.05, 6.871, 12.483], [9.874, 1.693, 7.376], [5.868, 2.216, 18.297], [6.392, 5.276, 13.899], [2.157, 7.042, 5.597], [5.828, 5.675, 11.015], [5.801, 7.263, 11.088], [2.927, 5.613, 10.289], [4.422, 5.611, 15.706], [5.635, 9.435, 7.787], [4.702, 1.822, 6.778], [6.578, 3.609, 8.673], [3.113, 8.473, 7.649], [5.087, 1.684, 14.494], [6.738, 6.849, 15.996], [1.97, 3.516, 8.684], [2.704, 4.043, 10.038], [10.328, 1.296, 8.861], [8.047, 4.34, 6.481], [5.502, 2.676, 9.45], [7.188, 3.207, 7.203], [5.518, 9.542, 6.174], [3.471, 2.085, 22.715], [10.471, 0.615, 24.109], [1.112, 2.104, 19.081], [6.967, 2.085, 22.72], [5.216, 4.572, 24.485], [5.222, 7.014, 24.536], [1.593, 9.122, 18.733], [5.223, 9.822, 24.482], [7.16, 4.391, 18.553], [6.586, 1.263, 14.959], [4.234, 2.005, 15.893], [3.407, 0.094, 20.56], [0.103, 6.484, 18.089], [0.002, 5.47, 19.765], [10.468, 4.613, 22.528], [10.465, 7.336, 22.723], [10.476, 9.864, 22.524], [8.929, 8.792, 20.944], [1.724, 9.819, 24.479], [8.653, 8.579, 11.744], [3.468, 4.614, 22.53], [3.498, 4.497, 20.323], [10.469, 2.088, 22.722], [0.584, 6.975, 13.752], [1.512, 0.743, 20.667], [3.469, 7.334, 22.726], [8.717, 4.572, 24.484], [9.692, 8.263, 13.338], [6.973, 7.332, 22.717], [9.266, 0.498, 17.461], [7.09, 4.878, 20.428], [5.102, 8.918, 16.052], [1.723, 1.761, 24.532], [3.472, 0.615, 24.107], [3.095, 7.535, 19.619], [8.715, 7.017, 24.543], [4.332, 9.127, 19.601], [0.034, 3.751, 18.956], [8.643, 6.082, 20.316], [3.475, 9.859, 22.525], [6.969, 5.866, 24.112], [8.717, 3.202, 23.011], [8.101, 3.169, 20.774], [3.075, 1.229, 18.703], [2.799, 7.034, 17.678], [9.997, 0.891, 19.331], [6.968, 0.617, 24.111], [8.719, 8.452, 23.008], [1.929, 5.946, 20.282], [1.717, 4.569, 24.484], [8.723, 9.825, 24.476], [4.612, 6.243, 20.09], [0.219, 9.696, 20.307], [1.718, 8.45, 23.008], [1.571, 7.459, 15.442], [7.464, 0.122, 19.37], [5.11, 0.944, 20.95], [5.217, 1.766, 24.538], [5.218, 3.204, 23.01], [5.222, 8.45, 23.009], [1.713, 7.011, 24.538], [6.97, 9.862, 22.527], [10.464, 5.865, 24.114], [6.634, 1.778, 20.163], [1.993, 3.239, 20.751], [1.72, 3.203, 23.008], [3.466, 5.864, 24.115], [0.03, 5.191, 13.972], [8.717, 1.765, 24.537], [6.97, 4.61, 22.529], [0.761, 8.173, 17.242], [9.54, 8.988, 18.579], [0.022, 3.652, 12.189], [2.747, 1.224, 12.23], [0.688, 0.672, 15.007], [9.696, 9.9, 10.71], [5.016, 2.732, 13.317], [7.299, 0.324, 12.548], [7.445, 9.196, 17.181], [1.903, 8.612, 20.987], [7.653, 8.599, 19.293], [4.421, 0.257, 13.976], [2.679, 5.281, 16.654], [2.714, 10.06, 16.141], [7.314, 9.229, 14.629], [6.435, 4.165, 12.172], [6.471, 4.036, 16.174], [1.941, 10.006, 13.497], [5.334, 3.569, 20.788], [3.502, 8.994, 14.499], [6.782, 8.005, 12.131], [8.177, 2.171, 17.25], [9.104, 0.759, 14.591], [1.322, 2.114, 13.542], [4.346, 0.475, 17.271]]}, "structure_after_r2SCAN": {"cell_angstrom": [10.5, 10.5, 30.0], "elements": "Si O O O O Si Si O O O Si O Si O O Si Si O Si Si O O O O O O O Si O O Si O O O O O O O Si O Si Si O O Si O Si O O O O Si O O O O Si O O O Si O O Si O O Si O O Si Si Si O Hf Hf O O O O O O O O Hf O Hf O O O O O Hf O Hf O Hf O O O O O Hf Hf O O Hf Hf O O O O O Hf Hf O O O O Hf Hf O O O O Hf Hf O O O O Hf Hf O O Hf Hf O Hf Hf O O O Hf O Po Po Lu O O O O O Po O Po O O Lu O O O Po O O O O Po", "tags": "00000101101101110010101010110010110000110110010101101101111000011010010022122212111111222121212112212111221211122211112212211211122222211221221111111111111111111111111", "positions_angstrom": [[2.89, 8.423, 6.032], [7.888, 6.806, 6.38], [8.286, 2.009, 7.359], [9.665, 8.575, 5.884], [4.387, 8.602, 5.457], [6.905, 8.713, 15.924], [6.776, 9.222, 8.914], [4.241, 3.454, 10.027], [0.302, 5.051, 10.487], [8.072, 8.752, 8.05], [7.143, 3.219, 17.365], [8.496, 4.549, 11.205], [1.938, 3.24, 7.099], [7.107, 10.344, 10.023], [4.257, 7.726, 11.519], [9.276, 5.584, 10.171], [1.843, 8.073, 8.573], [3.144, 2.26, 6.62], [6.382, 5.667, 15.397], [1.388, 6.0, 6.574], [6.344, 2.194, 10.771], [4.971, 0.527, 5.867], [9.87, 2.016, 11.317], [1.742, 9.541, 5.675], [9.108, 7.094, 10.711], [8.966, 5.626, 8.569], [3.692, 4.522, 18.257], [7.798, 0.489, 14.128], [0.643, 9.047, 8.032], [0.4, 2.81, 6.795], [10.483, 0.834, 10.401], [2.182, 4.626, 6.336], [4.795, 0.184, 11.375], [2.11, 3.423, 11.344], [7.006, 9.18, 5.622], [5.868, 2.868, 6.311], [1.496, 6.551, 8.106], [10.315, 5.756, 6.276], [2.867, 7.045, 11.062], [6.232, 7.919, 9.693], [8.16, 8.385, 6.456], [6.307, 0.597, 11.254], [1.603, 0.661, 10.678], [10.125, 0.452, 6.404], [8.85, 5.644, 6.945], [10.462, 9.765, 16.224], [0.329, 9.528, 6.494], [2.077, 8.127, 10.143], [4.987, 1.571, 8.371], [0.77, 1.654, 17.07], [2.056, 6.839, 12.43], [9.874, 1.693, 7.376], [6.038, 2.165, 18.068], [6.786, 5.357, 13.914], [2.157, 7.042, 5.597], [5.867, 5.768, 11.14], [5.817, 7.359, 11.157], [3.023, 5.676, 10.208], [4.739, 5.897, 15.606], [5.635, 9.435, 7.787], [4.702, 1.822, 6.778], [6.578, 3.609, 8.673], [3.113, 8.473, 7.649], [5.182, 1.845, 14.458], [7.057, 7.076, 15.965], [1.97, 3.516, 8.684], [2.737, 4.105, 9.995], [10.328, 1.296, 8.861], [8.047, 4.34, 6.481], [5.508, 2.683, 9.435], [7.188, 3.207, 7.203], [5.518, 9.542, 6.174], [3.805, 2.286, 22.707], [10.804, 0.816, 24.1], [1.419, 2.279, 19.071], [7.3, 2.286, 22.712], [5.55, 4.773, 24.477], [5.556, 7.214, 24.528], [1.915, 9.378, 18.727], [5.556, 10.023, 24.473], [7.328, 4.061, 18.768], [6.712, 1.463, 14.898], [4.361, 2.173, 15.872], [3.769, 0.401, 20.585], [0.577, 6.723, 17.919], [0.355, 5.729, 19.578], [10.802, 4.814, 22.52], [10.799, 7.537, 22.715], [10.81, 10.065, 22.516], [9.251, 8.966, 20.942], [2.057, 10.02, 24.471], [8.689, 8.643, 11.769], [3.802, 4.814, 22.521], [3.835, 4.738, 20.301], [10.803, 2.288, 22.714], [0.693, 7.04, 13.78], [1.835, 0.944, 20.693], [3.803, 7.535, 22.717], [9.051, 4.773, 24.476], [9.784, 8.282, 13.316], [7.307, 7.533, 22.709], [9.545, 0.658, 17.502], [7.459, 5.069, 20.473], [5.323, 9.11, 15.995], [2.057, 1.962, 24.523], [3.806, 0.816, 24.098], [3.428, 7.793, 19.622], [9.049, 7.218, 24.535], [4.658, 9.388, 19.671], [0.46, 3.996, 18.823], [8.938, 6.294, 20.034], [3.809, 10.06, 22.516], [7.303, 6.067, 24.104], [9.051, 3.403, 23.002], [8.511, 3.415, 20.857], [3.356, 1.451, 18.685], [3.24, 7.349, 17.636], [10.305, 1.107, 19.352], [7.302, 0.818, 24.103], [9.052, 8.653, 23.0], [2.252, 6.159, 20.196], [2.05, 4.77, 24.476], [9.057, 10.026, 24.468], [4.934, 6.513, 20.122], [0.544, 9.9, 20.314], [2.052, 8.651, 23.0], [1.871, 7.595, 15.364], [7.838, 0.414, 19.372], [5.494, 1.25, 20.834], [5.551, 1.966, 24.53], [5.552, 3.406, 23.002], [5.556, 8.651, 23.001], [2.047, 7.212, 24.529], [7.303, 10.063, 22.519], [10.798, 6.066, 24.105], [6.972, 2.134, 20.009], [2.363, 3.434, 20.695], [2.054, 3.404, 23.0], [3.8, 6.065, 24.107], [0.13, 5.257, 13.935], [9.051, 1.966, 24.529], [7.304, 4.811, 22.521], [1.169, 8.49, 17.143], [9.843, 9.193, 18.585], [0.083, 3.754, 12.163], [2.821, 1.334, 12.123], [0.846, 0.824, 14.934], [9.748, 9.971, 10.782], [5.085, 2.922, 13.313], [7.38, 0.45, 12.522], [7.646, 9.422, 17.211], [2.182, 8.776, 20.981], [7.95, 8.901, 19.322], [4.505, 0.43, 13.989], [3.074, 5.58, 16.679], [2.824, 10.084, 16.116], [7.552, 9.452, 14.636], [6.574, 4.231, 12.186], [6.726, 4.321, 16.282], [2.078, 10.086, 13.46], [5.664, 3.808, 20.8], [3.646, 9.13, 14.439], [6.781, 8.148, 12.187], [8.416, 2.275, 17.124], [9.272, 0.995, 14.454], [1.468, 2.226, 13.477], [4.533, 0.647, 17.221]]}, "run_times": ["melt and quench of 2 cells with the learned potential PET-MAD, 64 runs (167 atoms): 2,198 to 5,566 s each on 4 vCPUs (AMD EPYC, Intel Xeon).", "r²SCAN relaxation, 126 runs (167 atoms): 464 to 2,508 s each on 16 vCPUs (AMD EPYC, Intel Xeon).", "HSE06 single point, 4 runs (167 atoms): 649 to 1,400 s each on 16 vCPUs (AMD EPYC, Intel Xeon)."]}